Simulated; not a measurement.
{"formula": "Y2IrO6", "space_group": "P4_2/mnm", "property": "band gap", "method": {"name": "HSE06, without phonons or spin–orbit coupling", "program": "dft", "known_error": "In our one test on a magnet of a 4d or 5d metal HSE06's gap was about 2 eV wider than the measured one, and in 44 magnetic insulators of 3d metals it missed by 0.7 eV on average."}, "notes": ["Whether the gap is direct is judged in the zone of the magnetic cell, which is twice as large as the crystal's primitive cell and folds its bands.", "Spin–orbit coupling, which is left out, may change this gap.", "The remaining notes are on the crystal's structure and ground state.", "The magnetic orders were compared without spin–orbit coupling, which is strong on Ir, and can change which is lowest.", "r²SCAN can choose the wrong magnetic order, or give one to a crystal that really has none."], "caution": "The crystal's structure or ground state is in some doubt; see the notes after the results.", "values": {"band_gap_eV": 1.78, "gap_type": "indirect", "least_direct_gap_eV": 1.84, "band_gap_with_spin_orbit_eV": null}, "structure": {"cell": {"a": 4.944, "c": 9.927}, "sites": [["Y", "4e", 0, 0, 0.3318], ["Ir", "2a", 0, 0, 0], ["O", "4f", 0.2755, 0.2755, 0], ["O", "8j", 0.3155, 0.3155, 0.3552]], "relaxed_in": "r²SCAN", "starting_structure": "a calculated one from the Alexandria database"}, "ground_state": {"method": "r²SCAN", "program": "dft", "energy_above_hull_meV_per_atom": 74, "band_gap_eV": 0.6, "band_gap_with_spin_orbit_eV": 0.49, "magnetic_order": "antiferromagnetic"}, "notes_on_the_results": {"notes": ["HSE06 with spin–orbit coupling isn't set up here for magnets. The change that the coupling makes in r²SCAN would leave a gap of 1.67 eV, but what it does to this partly filled shell there needn't hold in HSE06.", "The remaining notes are on the crystal's structure and ground state.", "Another structure of this formula, one from Alexandria in space group P2_1/c, lies 36 meV per atom below the crystal.", "The ground state's band edges weren't searched for again with spin–orbit coupling, so its gap with that may be too wide."]}, "run_times": {"this_property": ["HSE06 single point with band energies (36 atoms, 3×3×3 k-mesh, bands at 9 k-points, spin-polarised): 68 s on 32 vCPUs (AMD EPYC)."]}}